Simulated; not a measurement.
{"property": "XPS core-level shifts at a defect", "host": "β-Ga₂O₃", "formula": "Ga2O3", "space_group": "C2/m", "defect": "Zr on a site of Ga next to a vacancy of Ga", "symbol": "Zr_Ga–v_Ga(-2)", "charge": -2, "series": ["Core-level shifts of Zr in β-Ga₂O₃", "Core-level shifts of the host's atoms around a guest on a site of Ga next to a vacancy of Ga in β-Ga₂O₃"], "method": "Every value is calculated by DFT, and not measured, in the plane-wave PAW program VASP 6.6.1. The cell has 170 sites, on a lattice from r²SCAN in our DFT code, with one mean-value k-point, a cutoff of 410 eV, a finer grid for the density than usual and the PAW files Ga_d_GW, O and Zr_sv. The start is the lowest state of this charge in an earlier search of many sites, shapes and spins, in r²SCAN and HSE06. Its relaxation is in the meta-GGA r²SCAN, as a closed shell. That state's bonds, charges and core levels are used to choose at most three atoms, within 5.5 Å of the defect. On that structure, r²SCAN, the screened hybrid HSE06 and the GGA PBEsol give each one's binding energy as the difference of two total energies (ΔSCF), without and with a whole core hole. Its electron leaves the cell, the valence electrons relax, and the atoms and the other core electrons are held. The hole has no spin, and there is no spin–orbit coupling. Such an energy holds a constant of the PAW file, so only its shift is given, from a reference in the same supercell. Our own code aligns each cell with the perfect one by its far atoms' core levels, and takes out the potential of a charged defect's images, as Kumagai and Oba's point charges (Phys. Rev. B 89, 195205) in the crystal's calculated static permittivity. Bader charges are from critic2, with the smooth valence density summed in the whole density's basins, so they can differ from all-electron ones. The warm-ups start from neutral atoms' density, which in a charged cell draws a harmless warning from VASP's mixer (BRMIX).", "definitions": "A positive shift is to a higher binding energy. It's that between two peaks of one sample, with one Fermi level, in the limit of few defects. A defect that moves the Fermi level also moves all the peaks together, which isn't counted. A charged defect's own potential is counted, with no screening by free carriers or by a nearby defect of the other sign. The initial-state part is from the Kohn–Sham core level in the ground state, and the screening part is the rest, which is negative where the electrons screen the hole better than at the reference. The final state is the one that an SCF with a closed shell reached, and there are no satellites, widths or intensities. Few atoms lie beside a dilute defect, so a shift doesn't show that its peak could be seen. A small v is a vacancy.", "lab_check": "This method missed its lab check, whose mark was a mean miss of 25%. On 36 shifts of a host's atom with one or two known bonds changed, r²SCAN's mean miss was 0.63 eV, or 56% of the measured shifts' mean size (59% in HSE06 and 52% in PBEsol). Of the 34 that were measured at 0.3 eV or more, it gave 33 the right sign and 1 almost no shift, but it gave the smaller shift of Si–H in silicon the wrong sign. All are lines of O, C, Si, Ge or As, so no metal's line was checked, and none was measured at a lone defect in a bulk crystal. They are of the same bond at a surface, at an interface or in a film, where its strain, screening and charge differ. Our shift was too large in 13 of the 14 where our defect was charged (mostly O–H), and too small in 15 of the 22 where it was neutral. On 6 shifts between two forms of a guest, mostly in heavily doped or implanted samples, r²SCAN's mean miss was 2.55 eV (89%), with every sign right. Most of that miss is from two shifts in SiO₂ between forms of opposite charge, which it made about 2.5 times too large.", "known_error": "In our tests in r²SCAN, a cell about twice as large moved 35 shifts at 16 charged defects by a mean 0.02 eV (1.5% of their mean size) and at most 0.08, and 12 shifts at 6 neutral ones by a mean 0.04 eV (6%) and at most 0.15, at a deep defect in silicon. A cutoff of 600 eV with harder PAW files for the light elements moved 20 shifts by a mean 0.01 eV (0.7%). Like atoms' core levels in the perfect cells differ by up to 0.04 eV, and mostly by under 0.01, so a shift of under 0.1 eV means little. Searching 61 defects again, with three times the random moves, found a lower state at 7 of their 183 stable charges (4%).", "lines": [{"line": "Zr 3d", "atom": "Zr1", "which": "the defect's own Zr", "neighbours_in_r²SCAN": "6 O at 2.05 to 2.09 Å", "Bader_charge_in_r²SCAN_e": 2.65, "against": "the line of Zr_Ga(+1) in the same crystal", "shift_eV": {"r²SCAN": -1.72, "HSE06": -1.76, "PBEsol": -1.67}, "agreement_between_methods": "The three methods agree on the sign. They span 0.09 eV, or 5% of their mean size.", "parts_in_r²SCAN_eV": {"initial_state": -1.76, "screening": 0.04}, "alignment_and_images_included_in_r²SCAN_eV": -0.97, "reference_sites_in_r²SCAN": [{"neighbours": "6 O at 2.02 to 2.18 Å", "Bader_charge_e": 2.68}]}, {"line": "O 1s", "atom": "O7", "which": "the O whose bonds the defect changes most, or one of several such, which is on or near a site of its own, 2.0 Å from the nearest part of the defect", "neighbours_in_r²SCAN": "2 Ga at 1.96 Å and 1 Zr at 2.05 Å", "Bader_charge_in_r²SCAN_e": -1.31, "against": "the line of O on the same kind of site in the perfect crystal", "shift_eV": {"r²SCAN": -1.21, "HSE06": -1.2, "PBEsol": -1.18}, "shift_from_the_mean_line_of_all_its_sites_eV": {"r²SCAN": -1.43, "HSE06": -1.43, "PBEsol": -1.4}, "agreement_between_methods": "The three methods agree on the sign. They span 0.03 eV, or 3% of their mean size.", "parts_in_r²SCAN_eV": {"initial_state": -1.09, "screening": -0.12}, "alignment_and_images_included_in_r²SCAN_eV": -0.58, "reference_sites_in_r²SCAN": [{"share": 0.33, "neighbours": "4 Ga at 1.87 to 2.08 Å", "Bader_charge_e": -1.31, "shift_from_the_mean_eV": 0.1}, {"share": 0.33, "neighbours": "3 Ga at 1.84 to 1.94 Å", "Bader_charge_e": -1.3, "shift_from_the_mean_eV": 0.12}, {"is_this_atom's": true, "share": 0.33, "neighbours": "3 Ga at 1.84 to 1.94 Å", "Bader_charge_e": -1.3, "shift_from_the_mean_eV": -0.22}]}, {"line": "O 1s", "atom": "O9", "which": "of the O at and around the defect, the one with the largest initial-state shift, which is on or near a site of its own, 2.0 Å from the nearest part of the defect", "neighbours_in_r²SCAN": "3 Ga at 1.89 to 1.94 Å", "Bader_charge_in_r²SCAN_e": -1.27, "against": "the line of O on the same kind of site in the perfect crystal", "shift_eV": {"r²SCAN": -1.88, "HSE06": -1.91, "PBEsol": -1.81}, "shift_from_the_mean_line_of_all_its_sites_eV": {"r²SCAN": -1.78, "HSE06": -1.81, "PBEsol": -1.7}, "agreement_between_methods": "The three methods agree on the sign. They span 0.10 eV, or 5% of their mean size.", "parts_in_r²SCAN_eV": {"initial_state": -1.95, "screening": 0.07}, "alignment_and_images_included_in_r²SCAN_eV": -0.55, "reference_sites_in_r²SCAN": [{"is_this_atom's": true, "share": 0.33, "neighbours": "4 Ga at 1.87 to 2.08 Å", "Bader_charge_e": -1.31, "shift_from_the_mean_eV": 0.1}, {"share": 0.33, "neighbours": "3 Ga at 1.84 to 1.94 Å", "Bader_charge_e": -1.3, "shift_from_the_mean_eV": 0.12}, {"share": 0.33, "neighbours": "3 Ga at 1.84 to 1.94 Å", "Bader_charge_e": -1.3, "shift_from_the_mean_eV": -0.22}]}], "structure_in_r²SCAN": {"shape": "One Zr lies between the sites, with 6 O at 2.05 to 2.09 Å. A 4-fold site of Ga is empty, 1.81 Å from the Zr. A 4-fold site of Ga is empty, 1.81 Å from the Zr. The two empty sites are 3.62 Å apart. The empty site of Ga is of kind 1 of 2, which has 4 O at 1.84 to 1.87 Å in the perfect crystal. The empty site of Ga is of kind 1 of 2, which has 4 O at 1.84 to 1.87 Å in the perfect crystal.", "largest_force_eV_per_Å": 0.03, "nearest_and_most_shifted_atoms": {"columns": "atom, x, y and z (Å from the defect's middle), Bader charge (e), and initial-state shift (eV; Ga 2p, O 1s and Zr 3d) from its own site in the perfect crystal, or for one of the defect's own atoms from its reference", "rows": ["Zr1 0.001 0.000 0.000 +2.65 -1.76", "O2 -0.281 -1.520 1.408 -1.31 -1.03", "O3 0.280 1.521 -1.409 -1.31 -1.03", "O4 0.277 -1.528 -1.402 -1.31 -1.03", "O5 -0.276 1.528 1.401 -1.31 -1.04", "O6 1.910 -0.006 0.747 -1.31 -1.09", "O7 -1.909 0.006 -0.747 -1.31 -1.09", "O8 -2.790 -0.005 2.557 -1.27 -1.95", "O9 2.790 0.003 -2.556 -1.27 -1.95", "Ga10 -1.598 -1.560 -1.877 +1.97 -0.53", "Ga11 1.600 1.559 1.878 +1.97 -0.53", "Ga12 1.589 -1.565 1.890 +1.97 -0.53", "Ga13 -1.590 1.566 -1.888 +1.97 -0.54", "Ga14 -1.400 -2.935 1.142 +1.91 -0.57", "Ga15 1.400 2.936 -1.143 +1.91 -0.57", "Ga16 1.398 -2.943 -1.134 +1.91 -0.56"]}, "references": {"Zr_Ga(+1)": "One Zr lies on a 6-fold site of Ga, with 6 O at 2.02 to 2.18 Å. The site of Ga that holds Zr is of kind 2 of 2, which has 6 O at 1.94 to 2.07 Å in the perfect crystal."}, "primitive_cell_Å": ["0.0000 3.0398 0.0000", "-1.3888 0.0000 5.6410", "6.1283 -1.5199 0.0022"], "supercell_matrix": [[-2, -2, -1], [-4, 1, 0], [1, -1, -2]], "nearest_image_Å": 12.6}, "run_times": ["r²SCAN relaxation in VASP, with core levels and a triplet's single point, 2 runs (169 to 170 atoms): 1,705 to 2,645 s each on 16 vCPUs (AMD EPYC, Intel Xeon).", "r²SCAN relaxation of the perfect cell in VASP, with core levels (170 atoms): 1,010 s on 16 vCPUs (AMD EPYC).", "r²SCAN single point in VASP, and its Bader charges in critic2, 3 runs (169 to 170 atoms): 614 to 773 s each on 16 vCPUs (AMD EPYC).", "r²SCAN single points without a core hole and with each, in VASP, from a semilocal warm-up, 3 runs (169 to 170 atoms): 1,237 to 2,328 s each on 16 vCPUs (AMD EPYC).", "HSE06 single point without a core hole, in VASP, from a semilocal warm-up, 3 runs (169 to 170 atoms): 2,408 to 3,447 s each on 16 vCPUs (AMD EPYC, Intel Xeon).", "HSE06 single point with a core hole, in VASP, from a semilocal warm-up, 7 runs (169 to 170 atoms): 2,400 to 4,074 s each on 16 vCPUs (AMD EPYC, Intel Xeon).", "PBEsol single points without a core hole and with each, in VASP, from a semilocal warm-up, 3 runs (169 to 170 atoms): 687 to 1,110 s each on 16 vCPUs (AMD EPYC, Intel Xeon).", "PBEsol single point without a core hole, in VASP, from a semilocal warm-up (170 atoms): 371 s on 16 vCPUs (AMD EPYC)."]}